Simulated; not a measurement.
{"formula": "AgCuS", "space_group": "Pnma", "property": "surface energy and band edges", "of": {"face": "(1 1 0)", "termination": "Ag, with Cu2S2 at 0.85 Å beneath it as cut"}, "method": {"name": "r²SCAN on a slab, with HSE06 for the band edges that are marked so", "program": "dft", "known_error": "In our tests on ten faces, ionisation energies were on average 0.4 eV off in HSE06 and 0.8 in r²SCAN, and up to 1.1 and 1.7 too low (MgO), and seven faces' affinities 0.3 and 0.4 eV off on average, and up to 0.9 and 1.2; the surface energy is untested."}, "notes": ["The cut parts a slightly buckled plane of atoms, and a face that ends in the whole plane can have very different values.", "The slab is bare and stoichiometric. A learned potential (PET-OMat) chose its cut and starting positions, from which r²SCAN relaxed it, with its middle held. A reconstruction may have been missed.", "The remaining notes are on the crystal's structure and ground state.", "A measured crystal that otherwise matches it is reported with a distortion to a lower symmetry, which the calculated one lacks.", "r²SCAN puts Cu's and Ag's filled d levels too high, so such a compound's gap is typically 0.6 to 1.1 eV too narrow, and can close."], "caution": "Some of these results are doubtful; see the notes after them.", "structure": {"cell": {"a": 8.156, "b": 3.98, "c": 6.577}, "sites": [["Ag", "4c", 0.0127, 0.25, 0.1787], ["Cu", "4c", 0.24, 0.25, 0.8015], ["S", "4c", 0.2268, 0.25, 0.4519]], "relaxed_in": "r²SCAN", "starting_structure": "a measured one from the Crystallography Open Database", "slab": {"atoms": 60, "thickness_A": 17.9, "surface_cell": {"a": 6.58, "b": 9.08, "gamma": 90.0}}}, "values": {"surface_energy_J_per_m2": 0.32, "ionisation_energy_eV": 5.02, "electron_affinity_eV": 4.37, "ionisation_energy_hse06_eV": 5.64, "electron_affinity_hse06_eV": 4.41, "gap_at_face_eV": 0.65, "tensile_surface_stress_averaged_over_directions_N_per_m": 0.0, "outer_atoms_move_out_from_slab_middle_A": {"Ag": -0.5}}, "ground_state": {"method": "r²SCAN", "program": "dft", "energy_above_hull_meV_per_atom": 17, "magnetic_order": "none"}, "notes_on_the_results": {"notes": ["Relaxing forms new Ag–S bonds of 2.43 Å in place of severed ones.", "It moves Ag atoms by up to 2.0 Å, so the values are of a face that has rearranged, and may no longer end as it was cut.", "The cut breaks 6.7 Cu–S (2.24 Å) and 3.4 Ag–S (2.49 Å) bonds per nm², besides 13.4 Ag–Cu (2.87 to 2.95 Å) and 3.4 Ag–Ag (3.09 Å) contacts, for the two new faces together.", "The remaining notes are on the crystal's structure and ground state.", "The crystal's relaxation began in space group Pmc2_1 with 12 atoms in the primitive cell, and ended within 0.03 Å of the higher symmetry of space group Pnma."]}, "run_times": {"this_property": ["The learned potential PET-OMat, first guess at the structure, which DFT may not use (12 atoms): 6 s on 4 vCPUs (AMD EPYC).", "The learned potential PET-OMat, screening and relaxations of candidate slabs, 3 runs (at most 128 atoms): from 44 s (1 face) to 5.0 min (14 faces) on 16 vCPUs, summing to 6.7 min.", "r²SCAN relaxation in a fixed cell, 8 runs (cell with vacuum): from 22 s (24 atoms, 18 k-points, 4 steps) to 3.0 min (60 atoms, 12 k-points, 6 steps) on 16 vCPUs (Intel Xeon), summing to 9.0 min.", "r²SCAN single point, 8 runs (cell with vacuum): from 15 s (36 atoms, 6 k-points) to 91 s (60 atoms, 20 k-points) on 16 vCPUs (Intel Xeon), summing to 6.4 min.", "r²SCAN single point, 7 runs: from 23 s (12 atoms, 180 k-points) to 54 s (24 atoms, 32 k-points, cell with vacuum) on 4 vCPUs (Intel Xeon), summing to 4.0 min.", "r²SCAN single point with band energies, 4 runs (cell with vacuum): from 69 s (36 atoms, 32 k-points, bands at 26 k-points) to 5.0 min (60 atoms, 20 k-points, bands at 17 k-points) on 16 vCPUs (Intel Xeon), summing to 10 min.", "r²SCAN single point with band energies, 2 runs (12 atoms, bands at 1 k-point): 11 s (72 k-points) and 15 s (108 k-points) on 4 vCPUs (Intel Xeon).", "HSE06 single point with band energies (12 atoms, 72 k-points, bands at 2 k-points): 34 s on 16 vCPUs (AMD EPYC).", "HSE06 single point, 4 runs (cell with vacuum): from 93 s (24 atoms, 10 k-points) to 2.9 min (36 atoms, 6 k-points) on 16 vCPUs (Intel Xeon), summing to 8.8 min.", "Together these used 11 vCPU-hours.", "These runs were for 4 cuts of its faces together."]}}